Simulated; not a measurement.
{"material": "amorphous Ge₄₅Sb₁₈Se₃₇", "nominal_atomic_percent": {"Ge": 45.0, "Sb": 18.0, "Se": 37.0}, "how_its_cells_were_made": "A learned potential (a NEP) cooled 6 melts of about 100 atoms (starting temperature 1200 K) at 0.7 K/ps, under 0.3 GPa, and another, PET-MAD, annealed them. VASP, in r²SCAN+rVV10 without spin, then relaxed each glass's atoms and volume at 0 K. The melts were cooled under a load, which was chosen to bring six trial glasses near their measured densities. So fast a quench leaves more disorder than a real glass has, and the composition may really crystallise or unmix.", "cell": "Number 3 of 6. One cell's values scatter about the glass's.", "atoms_in_the_cell": {"Ge": 45, "Sb": 18, "Se": 37}, "structure": {"method": "A learned potential's quench, last relaxed in r²SCAN+rVV10 by our DFT code.", "cubic_cell_side_angstrom": 13.974, "positions_angstrom": {"Ge": [[7.49, 2.83, 2.49], [7.21, 3.83, 12.88], [4.26, 12.84, 0.57], [0.05, 3.32, 1.53], [3.59, 4.97, 0.36], [1.85, 10.77, 2.38], [4.21, 5.48, 12.02], [5.98, 9.69, 5.68], [4.09, 9.69, 2.19], [1.33, 0.88, 9.6], [6.3, 2.11, 0.38], [6.51, 13.86, 13.26], [7.43, 5.13, 6.15], [5.06, 11.39, 10.27], [3.93, 0.79, 8.82], [7.52, 10.69, 0.11], [13.65, 11.29, 10.9], [0.14, 4.95, 5.92], [8.51, 0.45, 11.72], [13.49, 3.73, 8.01], [12.22, 12.61, 9.28], [12.77, 12.17, 5.06], [10.85, 10.91, 5.98], [10.84, 9.06, 0.36], [9.03, 10.94, 12.09], [3.9, 10.87, 7.06], [12.9, 4.73, 11.7], [11.97, 3.75, 3.04], [9.31, 2.69, 12.38], [2.56, 13.7, 12.77], [1.41, 10.81, 7.79], [2.85, 8.87, 11.01], [6.01, 12.94, 2.53], [4.09, 7.44, 3.05], [2.36, 13.17, 2.29], [9.58, 12.49, 8.88], [13.71, 11.29, 13.39], [11.81, 7.79, 6.93], [13.78, 12.61, 7.24], [5.39, 5.8, 1.78], [1.28, 5.54, 1.03], [10.73, 3.91, 10.79], [6.53, 13.87, 4.8], [8.18, 8.29, 5.29], [10.07, 6.26, 8.01]], "Sb": [[13.77, 6.92, 13.09], [10.72, 8.64, 4.61], [0.94, 1.31, 3.28], [2.45, 2.35, 12.29], [13.68, 9.94, 3.77], [12.27, 0.09, 3.22], [4.75, 10.33, 13.66], [13.61, 2.45, 13.0], [3.67, 2.43, 0.97], [0.45, 9.1, 9.69], [9.61, 4.35, 1.8], [3.55, 4.5, 7.17], [7.44, 6.27, 13.97], [5.92, 4.0, 10.55], [4.23, 1.28, 4.6], [2.11, 12.32, 10.52], [11.2, 2.29, 8.6], [0.5, 7.23, 7.3]], "Se": [[6.07, 10.52, 3.27], [8.3, 1.45, 4.21], [0.47, 13.46, 0.08], [8.02, 10.89, 9.94], [1.71, 6.99, 2.93], [13.07, 5.72, 9.42], [5.62, 4.05, 3.45], [5.31, 1.48, 10.81], [8.48, 0.62, 9.3], [1.49, 9.83, 0.16], [12.65, 0.76, 10.33], [11.46, 9.87, 8.09], [1.8, 3.6, 8.9], [8.81, 9.23, 1.58], [8.95, 12.23, 6.56], [11.87, 2.13, 4.8], [5.01, 2.23, 7.04], [9.37, 5.8, 10.26], [8.16, 6.22, 4.05], [5.27, 12.73, 8.12], [11.91, 7.07, 0.99], [2.18, 4.03, 5.05], [9.86, 4.26, 6.77], [12.64, 5.71, 4.25], [7.94, 7.37, 7.56], [4.67, 7.57, 5.36], [3.15, 12.86, 4.73], [10.3, 2.16, 0.49], [8.03, 12.87, 1.09], [11.94, 11.09, 1.05], [10.33, 12.93, 12.23], [0.88, 0.73, 7.19], [2.36, 6.42, 10.89], [1.38, 9.27, 5.71], [10.56, 9.11, 11.99], [4.52, 9.29, 9.06], [5.81, 7.3, 12.17]]}}, "density": {"method": "The volume that VASP's r²SCAN+rVV10 gave after the learned potential's quench.", "known_error": "It was about 4% under the measured density in 32 chalcogenide glasses and films.", "g_per_cm3": 5.1}, "thermal_conductivity": {"method": "Calculated by the harmonic theory of Allen and Feldman, in r²SCAN+rVV10 without spin, by our plane-wave PAW DFT code. That relaxed the cell's atoms again at its volume, to 0.003 eV/Å, and found its force constants by perturbation theory, at 300 eV and Γ. They were interpolated to 4×4×4 wavevectors. The long-ranged forces of the Born charges are left out in this cell, where the filled and empty levels at that k-point, which may be a defect's, lie within 0.5 eV, and the levels there are smeared by 0.05 eV. A mode's diffusivity sums its couplings to the others by the heat flux, and we gave that sum's delta function a Gaussian's standard deviation of 0.41 meV, which is four spacings of the lower half of the modes. The modes have Bose–Einstein statistics, and the structure is frozen at every temperature. Anharmonicity, the long free paths of sound waves, any electrons' heat and a film's interfaces are left out.", "known_error": "It usually reads low, and it failed its check on changes. For about 35 chalcogenide glasses and films at room temperature, it gave a median of about 0.75 of the measured value, and 0.6 to 1.15 for eight in ten. Most bulk selenides read about 0.7, as did Ge₂Sb₂Te₅, the best-measured film, while one laboratory's films and two Te-rich glasses mostly read high. It followed the changes among bulk Ge–Ga–Se glasses, but among like tellurides it did worse than assuming none. Other temperatures are unchecked, and many such glasses soften or crystallise below 600 K.", "at_300_k_w_per_m_k": 0.188, "along_x_y_and_z_at_300_k_w_per_m_k": [0.193, 0.196, 0.175], "by_temperature_w_per_m_k": {"100 K": 0.169, "150 K": 0.18, "200 K": 0.185, "250 K": 0.187, "300 K": 0.188, "400 K": 0.19, "500 K": 0.19, "600 K": 0.191}}, "run_times": ["r²SCAN+rVV10 relaxation, perturbation theory and Allen–Feldman sums in our DFT code (100 atoms): 905 s on 16 vCPUs (AMD EPYC)."]}